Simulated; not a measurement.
{"formula": "SrZnCoF6", "space_group": "P-31c", "property": "Raman spectrum", "method": {"name": "harmonic modes at Γ, from force constants by displacements in r²SCAN+U, and Raman tensors by perturbation theory in PBEsol, with Placzek's formula for a powder's areas at 532 nm and 300 K, off resonance", "program": "The DFT code, with our own scripts for the modes, their symmetries and their areas", "known_error": "In our tests on 11 magnets with a gap, ten of them with a U, half of 62 measured Raman lines were met within 1.2%, and nine in ten within 3.8%."}, "notes": ["Strongest means of largest area. Widths aren't calculated, and a narrow line may stand taller.", "At third order the DFT code takes a magnet only in a GGA without a U, whose gap is usually far too narrow, and the response may then be several times too large.", "Only a few kinds of bond are examined in naming a mode's motion, so it may also stretch others.", "Scattering by magnons is left out.", "The remaining notes are on the crystal's structure and ground state.", "In our tests on five chlorides and bromides, the gap in r²SCAN with a U was up to 1.5 eV too narrow. We have tested no fluoride, whose gap may be several eV too narrow.", "r²SCAN+U can choose the wrong magnetic order, or give one to a crystal that really has none."], "caution": "Some of these results are doubtful; see the notes after them.", "values": {"lines_allowed_by_symmetry": 11, "strongest_line_cm-1": null, "strongest_line_percent_of_area": null, "strongest_line_efficiency_1e-9_per_cm_per_sr": null, "total_efficiency_1e-9_per_cm_per_sr": null, "lines": [{"frequency_cm-1": 79, "symmetry": "Eg", "area_percent_of_strongest": null, "kinetic_energy_and_motion": "F 48%, Zn 28%, Co 24%"}, {"frequency_cm-1": 124, "symmetry": "Eg", "area_percent_of_strongest": null, "kinetic_energy_and_motion": "F 95%"}, {"frequency_cm-1": 188, "symmetry": "Eg", "area_percent_of_strongest": null, "kinetic_energy_and_motion": "F 77%, Zn 19%"}, {"frequency_cm-1": 212, "symmetry": "A1g", "area_percent_of_strongest": null, "kinetic_energy_and_motion": "F 100%"}, {"frequency_cm-1": 238, "symmetry": "Eg", "area_percent_of_strongest": null, "kinetic_energy_and_motion": "Co 40%, Zn 36%, F 24%"}, {"frequency_cm-1": 257, "symmetry": "Eg", "area_percent_of_strongest": null, "kinetic_energy_and_motion": "F 99%; stretches Zn–F"}, {"frequency_cm-1": 310, "symmetry": "Eg", "area_percent_of_strongest": null, "kinetic_energy_and_motion": "F 98%"}, {"frequency_cm-1": 346, "symmetry": "Eg", "area_percent_of_strongest": null, "kinetic_energy_and_motion": "F 73%, Co 19%; stretches Co–F and Zn–F"}, {"frequency_cm-1": 407, "symmetry": "A1g", "area_percent_of_strongest": null, "kinetic_energy_and_motion": "F 100%"}, {"frequency_cm-1": 408, "symmetry": "Eg", "area_percent_of_strongest": null, "kinetic_energy_and_motion": "F 87%; stretches Co–F and Zn–F"}, {"frequency_cm-1": 452, "symmetry": "A1g", "area_percent_of_strongest": null, "kinetic_energy_and_motion": "F 100%"}], "optical_modes_by_where_symmetry_allows_them": {"Raman": "3A1g + 8Eg", "infrared": "5A2u + 9Eu", "neither Raman nor infrared": "4A1u + 5A2g"}, "mean_electronic_permittivity_in_PBEsol": null}, "structure": {"cell": {"a": 5.343, "c": 10.37}, "sites": [["Sr", "2b", 0, 0, 0], ["Zn", "2c", "1/3", "2/3", 0.25], ["Co", "2d", "2/3", "1/3", 0.25], ["F", "12i", -0.0018, 0.3602, 0.6434]], "relaxed_in": "r²SCAN+U (U = 2.3 eV on Co)", "starting_structure": "a calculated one from the Alexandria database"}, "ground_state": {"method": "r²SCAN+U", "program": "dft", "energy_above_hull_meV_per_atom": 21, "magnetic_order": "ferromagnetic", "kind_of_order_is_decided_in_this_method": false}, "notes_on_the_results": {"notes": ["Those differ slightly, which adds to the error of any difference between the runs, and can by itself fail a check.", "The program's own bound on the numerical error of the Raman tensors, in PBEsol, stayed over a quarter of their largest entry on the meshes that were tried. That happens where the bands are light and the gap is narrow, and here the gap on the k-mesh is about 0.5 eV. So the lines' areas, the permittivity and any longitudinal frequency are unsettled, and nothing that rests on them counts as a value.", "By the unsettled areas, the line of largest area, at 408 cm⁻¹ and of symmetry Eg, has an efficiency of 25.0 × 10⁻⁹ per cm and steradian, and 41% of the area of all the lines. Together, they have 60.6 × 10⁻⁹ per cm and steradian.", "The Raman tensors hadn't settled with the k-points and the real-space grids. The DFT code bounds their error by 59% of the largest entry, and a strength goes as their square.", "With a least direct gap of only 0.49 eV in PBEsol, the Raman strengths are rough, and in our test a gap of 1.2 eV gave ZnO the wrong strongest line. They grow fast as a gap narrows, so any error in the gap shows in them, and a laser of 2.33 eV that is near the real gap, or above it, gives other strengths, by resonance.", "A separate calculation of its harmonic spectrum, by frozen waves, found no imaginary mode at its own wavevectors.", "The remaining notes are on the crystal's structure and ground state.", "The magnetic order is undecided, since the lowest states are too close to rank with confidence."]}, "run_times": {"this_property": ["r²SCAN+U finite-difference Γ-point phonons with their ground state (18 atoms, 48 k-points, spin-polarised): 9.0 min on 16 vCPUs (Intel Xeon).", "PBEsol single point (18 atoms, 48 k-points, spin-polarised): 17 s on 4 vCPUs (Intel Xeon).", "PBEsol DFPT Raman tensors and χ⁽²⁾ with their ground state, 2 runs (18 atoms, 144-point k-mesh for the field's response in a reduced basis, spin-polarised): 34 min (75 k-points) and 47 min (108 k-points) on 16 vCPUs (Intel Xeon).", "PBEsol single point, 2 runs (18 atoms, spin-polarised): 26 s (48 k-points) and 64 s (196 k-points) on 4 vCPUs (Intel Xeon).", "PBEsol single point with band energies, 2 runs (18 atoms, 196 k-points, spin-polarised): 20 s (bands at 21 k-points) and 41 s (bands at 72 k-points) on 16 vCPUs (Intel Xeon).", "Together these used 24 vCPU-hours."]}}